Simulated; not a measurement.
{"formula": "YPS4", "space_group": "C2/m", "property": "refractive index and optical absorption", "method": {"name": "r²SCAN+rVV10 by independent particles, moved to HSE06's gap, without excitons, local fields, phonons or spin–orbit coupling", "program": "dft", "known_error": "In our tests on 54 crystals with direct gaps over 1.2 eV, it missed the refractive index measured below the gap by 3% on average, while Abbe numbers were about a quarter too high, and absorption near the edge was often only half the measured."}, "notes": ["Local fields would lower the index and the absorption most for light polarised perpendicular to its layers. In our tests on four layered semiconductors, that index less the one within the layers was 0.2 to 0.6 too high, so a large birefringence may be half the real one, and a small one many times too small or of the wrong sign.", "The onsets share the error of HSE06's gap. In our tests on 150 semiconductors to which it gave 1 to 4 eV, HSE06 missed the measured gap by 0.3 eV on average, and was up to about 1 eV too narrow in ionic ones.", "Coordinates of k are in the reciprocal axes of the conventional cell.", "The remaining notes are on the crystal's structure and ground state.", "The gap in r²SCAN+rVV10 is typically 20 to 30% too narrow, by our tests."], "caution": "The crystal's structure or ground state is in some doubt; see the notes after the results.", "structure": {"cell": {"a": 11.349, "b": 8.407, "c": 6.253, "beta": 93.81}, "sites": [["Y", "4g", 0, 0.2449, 0], ["P", "4i", 0.1985, 0, 0.8123], ["S", "4i", 0.1537, 0, 0.1283], ["S", "4i", 0.3833, 0, 0.7935], ["S", "8j", 0.1357, 0.2001, 0.6688]], "relaxed_in": "r²SCAN+rVV10", "starting_structure": "a calculated one from the Open Quantum Materials Database"}, "values": {"refractive_index_at_long_wavelengths": 2.26, "electronic_permittivity": 5.1, "refractive_index_at_589_nm": 2.37, "refractive_index_at_589_nm_by_polarisation": {"at 23° from c": 2.29, "along b": 2.38, "at 20° from a": 2.44}, "birefringence_at_long_wavelengths": 0.123, "birefringence_at_589_nm": 0.144, "abbe_number": null, "onset_of_direct_absorption_at_1_per_μm_eV": 3.04, "onset_above_band_gap_eV": 0.42, "onset_of_direct_absorption_at_10_per_μm_eV": 3.76, "direct_absorption_at_589_nm_per_μm": 0, "efficiency_of_an_ideal_solar_cell_0.5_μm_thick_by_direct_absorption_percent": 4.5}, "ground_state": {"method": "r²SCAN+rVV10", "program": "dft", "energy_above_hull_meV_per_atom": 85, "magnetic_order": "none"}, "notes_on_the_results": {"notes": ["Every transition is moved up by 0.69 eV, which makes the least direct gap 2.68 eV, as in HSE06. The band gap in HSE06 is 2.62 eV, and without phonons nothing is absorbed between the two.", "The transition across r²SCAN+rVV10's least direct gap, at a point near k = (0.11, 0, −0.3), is forbidden or nearly so: its Kane energy 2|p|²/m is under 0.01 eV. The first transition at that point whose mean Kane energy is 1 eV or more lies 2.32 eV higher.", "Direct absorption that is under 1 per μm, but can still matter in a thick piece, begins at the least direct gap of 2.68 eV.", "Some polarisation reaches 1 per μm at 2.86 eV, and at 3.32 eV all of them do, a spread of 0.46 eV. The first polarisation lies along b and the last at 15° from a, 90° apart.", "Up to 10 eV, the mean ε₂, smoothed by 0.1 eV, has a peak of 8.1 at 7.7 eV.", "The mean index rises by 0.0952 from 656 to 486 nm, for an Abbe number of 14.4, which doesn't count, since the crystal absorbs at or near those wavelengths.", "Sunlight (AM1.5G) offers 4.8 mA/cm² above the band gap of 2.62 eV, of which a film 500 nm thick on a mirror, with no reflection at its front, absorbs 2.1 by direct transitions. With only the radiative loss of a perfect absorber with that gap, a film's efficiency would be 4.5%.", "The remaining notes are on the crystal's structure and ground state.", "The crystal lies 85 meV per atom above another structure of this formula, a measured one (COD 1536859) in space group I4_1/acd."]}, "run_times": {"this_property": ["HSE06 single point with band energies (12 atoms, 36 k-points, bands at 6 k-points): 13 s on 16 vCPUs (AMD EPYC).", "r²SCAN+rVV10 single point with independent-particle optics (12 atoms, 60 k-points, 105 bands, k·p interpolation between the k-points): 64 s on 4 vCPUs (Intel Xeon).", "r²SCAN+rVV10 single point with independent-particle optics (12 atoms, 60 k-points, 1 k-point for the optics, 32 empty bands): 38 s on 4 vCPUs (Intel Xeon).", "Together these used 10 vCPU-minutes."]}}